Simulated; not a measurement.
{"formula": "Pt6AgIn8", "space_group": "R-3", "property": "plasma frequency and Fermi velocity", "method": {"name": "r²SCAN", "program": "The DFT code and BoltzTraP2 26.3.1", "known_error": "In our tests on 28 metals, its plasma frequencies missed the measured ones by 13% in the median and were mostly too high, most of all in the magnets Fe and FeSn, at 1.7 and 2.6 times the measured."}, "notes": ["BoltzTraP2 interpolated the bands from 8455 irreducible k-points. The sums over the Fermi surface are at 300 K, without spin–orbit coupling. The plasma frequency is Drude's, unscreened. All electrons are taken to have one mean free path λ, which isn't calculated. Correlations that make electrons heavier are left out."], "values": {"plasma_frequency_eV": 5.06, "rms_fermi_velocity_1e5_m_per_s": 8.47, "resistivity_times_mean_free_path_1e-16_ohm_m2": 17.0, "lowest_plasma_frequency_eV": 4.58, "highest_plasma_frequency_eV": 5.28, "resistivity_times_mean_free_path_along_best_axis_1e-16_ohm_m2": 16.0, "resistivity_times_mean_free_path_along_worst_axis_1e-16_ohm_m2": 19.6}, "structure": {"cell": {"a": 7.898, "c": 16.644}, "sites": [["Pt", "18f", 0.0017, 0.3441, 0.9439], ["Ag", "3a", 0, 0, 0], ["In", "6c", 0, 0, 0.3329], ["In", "18f", 0.0046, 0.3187, 0.1143]], "relaxed_in": "r²SCAN", "starting_structure": "a calculated one from the Alexandria database"}, "ground_state": {"method": "r²SCAN", "program": "dft", "energy_above_hull_meV_per_atom": 26, "magnetic_order": "none"}, "notes_on_the_results": {"notes": ["The plasma frequency is 5.28 eV in the ab plane and 4.58 along c, with a root mean square of 5.06. On their own k-mesh, these sums have 0.27 states per eV and atom at the Fermi level.", "The resistivity times λ is 16.0 × 10⁻¹⁶ Ω m² in the ab plane and 19.6 along c, with a harmonic mean of 17.0."]}, "run_times": {"this_property": ["r²SCAN single point with band energies, 21 runs (15 atoms, 162 k-points): from 10 s (bands at 56 k-points) to 2.3 min (bands at 980 k-points) on 16 vCPUs, summing to 21 min.", "BoltzTraP2, band interpolation and Boltzmann transport, 5 runs (15 atoms, 5 bands): from 8 s (56 irreducible k-points) to 66 s (2,940 irreducible k-points) on 4 vCPUs (AMD EPYC), summing to 1.8 min.", "BoltzTraP2, band interpolation and Boltzmann transport (15 atoms, 5 bands, 8,455 irreducible k-points): 4.3 min on 32 vCPUs (AMD EPYC).", "Together these used 8.0 vCPU-hours."]}}